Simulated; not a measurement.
{"material": "amorphous Zn₆₃Sn₂₆In₁₁ oxide", "nominal_atomic_percent": {"In": 4.75, "O": 56.8, "Sn": 11.23, "Zn": 27.21}, "how_its_cells_were_made": "The learned potential PET-MAD-S 1.6 cooled 6 melts of about 100 atoms (starting temperature 3200 to 4000 K) at 71 to 88 K/ps, with its pressure corrected to DFT's, to 45% of their starting temperature, and then to 300 K in a few ps. VASP, in r²SCAN+rVV10 without spin, then relaxed each glass's atoms and volume at 0 K. Springs kept the hot anions from pairing. So fast a quench leaves more disorder than a real glass has, and the composition may really crystallise or unmix.", "cell": "Number 1 of 6. One cell's values scatter about the glass's.", "atoms_in_the_cell": {"In": 4, "O": 55, "Sn": 11, "Zn": 27}, "structure": {"method": "A learned potential's quench, last relaxed in r²SCAN+rVV10 by our DFT code.", "cubic_cell_side_angstrom": 10.702, "positions_angstrom": {"In": [[5.72, 2.95, 7.88], [5.97, 5.87, 9.65], [0.4, 0.56, 9.72], [5.45, 1.71, 0.58]], "O": [[6.37, 0.05, 1.87], [3.9, 0.44, 10.67], [3.98, 9.6, 5.99], [10.29, 9.87, 8.44], [9.76, 2.92, 1.47], [9.31, 8.52, 0.21], [1.74, 8.14, 7.39], [3.75, 2.92, 8.63], [5.75, 0.85, 7.58], [5.31, 6.88, 7.51], [6.91, 5.65, 0.8], [10.6, 5.98, 4.78], [5.41, 7.33, 3.83], [4.02, 1.53, 5.35], [7.32, 4.92, 3.46], [2.1, 5.13, 8.33], [9.79, 8.9, 5.67], [4.67, 8.32, 1.14], [6.6, 9.92, 4.46], [1.29, 4.35, 3.46], [7.69, 9.46, 7.58], [4.39, 9.03, 8.57], [9.27, 4.18, 9.82], [6.98, 2.67, 1.8], [9.89, 5.69, 1.78], [1.02, 10.55, 5.01], [1.97, 0.36, 7.81], [3.62, 9.92, 3.1], [1.94, 4.01, 0.71], [1.4, 7.16, 10.6], [6.76, 2.13, 9.68], [1.21, 10.34, 0.67], [7.57, 7.14, 9.33], [2.59, 6.47, 2.46], [9.09, 0.09, 2.74], [9.52, 4.11, 6.65], [6.8, 2.08, 4.87], [4.8, 3.82, 0.4], [4.01, 6.16, 10.05], [7.71, 6.95, 5.66], [0.28, 8.28, 2.73], [7.49, 8.27, 2.25], [9.99, 6.81, 8.02], [8.95, 0.67, 10.4], [4.36, 4.34, 3.29], [8.64, 1.7, 7.52], [4.04, 1.91, 2.2], [6.9, 4.67, 8.16], [6.78, 9.88, 10.09], [3.1, 6.42, 5.67], [9.69, 2.82, 4.26], [0.76, 2.48, 9.16], [5.07, 4.22, 6.26], [1.88, 3.37, 6.08], [1.58, 1.62, 2.65]], "Sn": [[0.69, 9.74, 6.8], [5.52, 9.05, 2.84], [3.14, 4.37, 9.87], [0.26, 4.04, 5.24], [7.56, 0.48, 8.68], [2.68, 3.36, 2.47], [0.69, 6.35, 2.95], [8.12, 9.93, 1.04], [5.99, 4.41, 2.01], [2.81, 0.32, 1.66], [3.68, 7.89, 6.92]], "Zn": [[2.05, 2.31, 7.67], [7.3, 6.83, 3.75], [5.02, 3.01, 4.74], [0.47, 8.53, 0.8], [3.83, 6.31, 3.92], [3.16, 4.77, 6.67], [8.91, 4.08, 2.78], [10.36, 1.61, 2.73], [8.36, 2.64, 5.8], [1.12, 6.77, 8.73], [9.1, 8.38, 8.88], [9.85, 3.07, 8.29], [0.0, 4.28, 0.41], [6.39, 5.69, 6.41], [8.34, 2.69, 0.14], [5.59, 0.4, 5.62], [3.13, 7.23, 0.74], [6.3, 8.39, 8.35], [7.32, 1.04, 3.35], [2.91, 0.11, 4.76], [8.4, 6.89, 0.96], [9.64, 6.94, 6.13], [4.84, 9.45, 10.36], [3.89, 0.06, 7.76], [8.67, 5.51, 8.57], [7.77, 8.99, 5.7], [10.33, 9.62, 3.9]]}}, "density": {"method": "The volume that VASP's r²SCAN+rVV10 gave after the learned potential's quench.", "known_error": "It was 4% from the measured density (root mean square) in 45 oxide glasses and dense films.", "g_per_cm3": 5.98}, "thermal_conductivity": {"method": "Calculated by the harmonic theory of Allen and Feldman, in r²SCAN+rVV10 without spin, by our plane-wave PAW DFT code. That relaxed the cell's atoms again at its volume, to 0.003 eV/Å, and found its force constants by perturbation theory, at 500 eV and Γ. They were interpolated to 4×4×4 wavevectors, with the long-ranged forces of the Born charges. A mode's diffusivity sums its couplings to the others by the heat flux, and we gave that sum's delta function a Gaussian's standard deviation of 0.97 meV, which is four spacings of the lower half of the modes. The modes have Bose–Einstein statistics, and the structure is frozen at every temperature. Anharmonicity, the long free paths of sound waves, any electrons' heat and a film's interfaces are left out.", "known_error": "It usually reads low, and it failed its check on films. For about 55 bulk oxide glasses at room temperature, it gave a median 0.8 of the measured value, and 0.65 to 1.1 for eight in ten. About a quarter of those were measured as diffusivities, which we multiplied by our own heat capacities. For 19 oxide and nitride films the median was 0.8 too, but that range was 0.5 to 1.6, and it predicted the changes between one laboratory's films no better than assuming none. In–Zn and In–Ga–Zn oxides read 0.45 to 0.75, and no oxide of Hf or Zr could be checked. Other temperatures are nearly unchecked, and the cold values can be much lower still, as Si₃N₄'s was at 100 K.", "at_300_k_w_per_m_k": 0.75, "along_x_y_and_z_at_300_k_w_per_m_k": [0.753, 0.748, 0.748], "by_temperature_w_per_m_k": {"100 K": 0.446, "150 K": 0.57, "200 K": 0.654, "250 K": 0.711, "300 K": 0.75, "400 K": 0.798, "500 K": 0.823, "600 K": 0.839}}, "dielectric_response": {"method": "Perturbation theory in r²SCAN+rVV10 by our DFT code, on a shifted 2×2×2 mesh, with the ions' part from the harmonic modes at Γ. One soft mode can dominate that part in a cell.", "known_error": "These weren't themselves checked against measurements. In 356 oxide cells both constants were a median 2% above those of a method in VASP, whose static constant erred by about 25% against measured oxides. That one was 1.6 to 1.8 times too high for five of nine films with much La or Zr, and only 0.4 to 0.6 of the four highest measured constants, those of Nb₂O₅, SrTa₂O₆, LaLuO₃ and a bismuth borate.", "electronic_dielectric_constant": 4.34, "static_dielectric_constant": 14.8, "mean_born_charges_e": {"In": 3.16, "O": -2.05, "Sn": 3.83, "Zn": 2.14}}, "run_times": ["r²SCAN+rVV10 relaxation, perturbation theory with a field and Allen–Feldman sums in our DFT code (97 atoms): 566 s on 16 vCPUs (AMD EPYC)."]}